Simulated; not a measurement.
{"material": "amorphous SiSnO₄ on Ge", "family": "amorphous insulators on silicon, germanium and other cubic channels", "design": {"channel": "Ge", "host": "Si", "guest": "Sn", "share": 0.5, "nitrogen": 0}, "what": "one periodic stack of amorphous SiSnO₄ and Ge(001), with two interfaces", "formula": "Sn23Ge88O108Si23", "method": "A stack is periodic, with two abrupt interfaces on Ge(001), and has no native oxide, interlayer, hydrogen or fixed charge. The insulator has just enough extra anions to take the electrons of the faces' cut bonds. The insulator was melted and quenched between the faces by the learned potential PET-MAD, with every mass set to 25 u, under restraints that keep the channel whole, its back bonds free of anions, the anions apart and the film unpolarised. Then r²SCAN relaxed it for up to about eight steps at one k-point, with the channel's inner planes held, and lined up the two sides by the potentials at their atoms. The insulator's edges are medians over 6 cells of the glass alone, which PET-MAD quenched and r²SCAN relaxed. They are from PBE0 with 1/ε∞ of exact exchange, in one snapshot of PET-MAD's zero-point and 300 K vibrations. The channel's edges are HSE06's at r²SCAN's lattice, with the valence edge raised as spin–orbit coupling raises r²SCAN's. The code is our DFT code, but for the channel's lattice and spin–orbit shift and the glass's ε∞, which are VASP's.", "check_against_measurements": {"summary": "This method failed its check, against internal photoemission from one group on 12 channels and photoemission from seven groups on silicon. Between channels, a change in the insulator's conduction edge over the channel's valence edge was 0.68 eV off (root mean square), where 0.5 was allowed and predicting no change gives 0.70. A change of insulator was 0.69 eV off for electrons, against 0.64, and 0.87 for holes, against 0.92. Without silica, both were about twice as far off as predicting no change. Against internal photoemission, the conduction edges of insulators other than silica lay 0.5 eV too low on silicon, on average, and 0.5 eV too high on germanium. Barriers for holes were 0.7 eV too high on average, and Al₂O₃'s and HfO₂'s on silicon 0.9 to 2.3 eV too high. Nine of the alloy channels weren't compared, SiGe among them. The channel's gap, which the barrier for electrons subtracts, is unchecked, as are the density, the permittivity and the bonds.", "properties": {}}, "caveats": ["The potential feels no long-range field, and it sets where the ions near the interface end up, and so the interface's dipole. Melting eight pairs again in r²SCAN moved their mean barriers by up to 0.7 eV, and the standard errors leave that out.", "A stack has a gap if r²SCAN gives it over 0.3 eV at its one k-point. The others are averaged in, and the mean is unsound if they are the majority.", "By our own rule, a cell is partly crystallised if its cations' strongest Bragg peak is over half a perfect crystal's. Glassy ones have 0.15 to 0.4 of it, and some lie between.", "The hybrid's gaps of these glasses can miss those of real films by about 2 eV either way. Silica's is 9.9 eV against a measured 8.9 (Afanas'ev and Stesmans, 2000)."], "this_stack": {"electron_barrier_ev": 0.847, "hole_barrier_ev": 4.094, "r2scan_gap_at_one_k_point_ev": 0.689}, "mean_of_all_stacks": {"electron_barrier_ev": null, "hole_barrier_ev": null, "percent_with_a_gap": 30.0}, "partly_crystallised": false, "strongest_bragg_peak_of_the_cations": 0.175, "mean_atom_of_the_channel_faces": {"bonds_to_insulator_anions": 2.125, "bonds_to_insulator_cations": 0.0, "bonds_along_the_face": 0.0, "share_with_under_four_bonds": 0.0}, "largest_force_left_ev_angstrom": 0.08, "quench_ps": 14.1, "structure_from_learned_potential": {"lattice_angstrom": [[11.361, 0.0, 0.0], [0.0, 11.361, 0.0], [0.0, 0.0, 34.16]], "sites_fractional": [["Ge", 0.0008, 0.9908, 0.4125], ["Ge", 0.2471, 0.2609, 0.4243], ["Ge", 0.0313, 0.5257, 0.4263], ["Ge", 0.2363, 0.7434, 0.4108], ["Ge", 0.5434, 0.0267, 0.4186], ["Ge", 0.7406, 0.2522, 0.4121], ["Ge", 0.5417, 0.5121, 0.4112], ["Ge", 0.7839, 0.7765, 0.4144], ["Ge", 0.1196, 0.3764, 0.3763], ["Ge", 0.3747, 0.1255, 0.3807], ["Ge", 0.131, 0.8785, 0.369], ["Ge", 0.3814, 0.6221, 0.3762], ["Ge", 0.6263, 0.3711, 0.3666], ["Ge", 0.8839, 0.1332, 0.3744], ["Ge", 0.6328, 0.8771, 0.3745], ["Ge", 0.887, 0.6234, 0.375], ["Ge", 0.003, 0.2546, 0.3323], ["Ge", 0.2587, 0.0073, 0.3334], ["Ge", 0.0011, 0.7513, 0.3316], ["Ge", 0.2522, 0.4975, 0.3345], ["Ge", 0.4922, 0.2432, 0.3329], ["Ge", 0.7551, 0.0054, 0.3333], ["Ge", 0.5016, 0.7528, 0.3344], ["Ge", 0.756, 0.5048, 0.332], ["Ge", 0.125, 0.125, 0.291], ["Ge", 0.375, 0.375, 0.291], ["Ge", 0.125, 0.625, 0.291], ["Ge", 0.375, 0.875, 0.291], ["Ge", 0.625, 0.125, 0.291], ["Ge", 0.875, 0.375, 0.291], ["Ge", 0.625, 0.625, 0.291], ["Ge", 0.875, 0.875, 0.291], ["Ge", 0.0, 0.0, 0.2494], ["Ge", 0.25, 0.25, 0.2494], ["Ge", 0.0, 0.5, 0.2494], ["Ge", 0.25, 0.75, 0.2494], ["Ge", 0.5, 0.0, 0.2494], ["Ge", 0.75, 0.25, 0.2494], ["Ge", 0.5, 0.5, 0.2494], ["Ge", 0.75, 0.75, 0.2494], ["Ge", 0.125, 0.375, 0.2079], ["Ge", 0.375, 0.125, 0.2079], ["Ge", 0.125, 0.875, 0.2079], ["Ge", 0.375, 0.625, 0.2079], ["Ge", 0.625, 0.375, 0.2079], ["Ge", 0.875, 0.125, 0.2079], ["Ge", 0.625, 0.875, 0.2079], ["Ge", 0.875, 0.625, 0.2079], ["Ge", 0.0, 0.25, 0.1663], ["Ge", 0.25, 0.0, 0.1663], ["Ge", 0.0, 0.75, 0.1663], ["Ge", 0.25, 0.5, 0.1663], ["Ge", 0.5, 0.25, 0.1663], ["Ge", 0.75, 0.0, 0.1663], ["Ge", 0.5, 0.75, 0.1663], ["Ge", 0.75, 0.5, 0.1663], ["Ge", 0.125, 0.125, 0.1247], ["Ge", 0.375, 0.375, 0.1247], ["Ge", 0.125, 0.625, 0.1247], ["Ge", 0.375, 0.875, 0.1247], ["Ge", 0.625, 0.125, 0.1247], ["Ge", 0.875, 0.375, 0.1247], ["Ge", 0.625, 0.625, 0.1247], ["Ge", 0.875, 0.875, 0.1247], ["Ge", 0.9951, 0.0069, 0.0826], ["Ge", 0.2528, 0.2471, 0.0864], ["Ge", 0.9997, 0.4962, 0.0809], ["Ge", 0.2474, 0.7513, 0.0819], ["Ge", 0.5021, 0.9975, 0.0828], ["Ge", 0.7488, 0.254, 0.08], ["Ge", 0.5038, 0.4936, 0.0834], ["Ge", 0.7487, 0.7492, 0.083], ["Ge", 0.128, 0.3574, 0.044], ["Ge", 0.3851, 0.1367, 0.0443], ["Ge", 0.1117, 0.8748, 0.0421], ["Ge", 0.368, 0.6101, 0.0451], ["Ge", 0.6274, 0.3809, 0.0363], ["Ge", 0.872, 0.1286, 0.038], ["Ge", 0.6235, 0.8734, 0.0411], ["Ge", 0.864, 0.6185, 0.0405], ["Ge", 0.0216, 0.2325, 0.9965], ["Ge", 0.18, 0.9982, 0.9879], ["Ge", 0.968, 0.7677, 0.0038], ["Ge", 0.2646, 0.4652, 0.003], ["Ge", 0.4812, 0.2719, 0.9984], ["Ge", 0.7643, 0.9807, 0.9989], ["Ge", 0.5035, 0.7243, 0.0073], ["Ge", 0.7181, 0.5347, 0.9935], ["O", 0.6815, 0.4478, 0.8663], ["Si", 0.152, 0.3535, 0.8544], ["O", 0.7306, 0.1083, 0.6946], ["O", 0.5376, 0.9726, 0.4672], ["O", 0.8087, 0.1771, 0.7667], ["O", 0.1206, 0.4666, 0.5502], ["Sn", 0.2404, 0.0899, 0.8708], ["Sn", 0.1288, 0.4644, 0.6707], ["O", 0.136, 0.6998, 0.5649], ["O", 0.8664, 0.5854, 0.8439], ["O", 0.1023, 0.6649, 0.4193], ["O", 0.5794, 0.235, 0.6202], ["O", 0.5598, 0.0344, 0.8944], ["O", 0.5577, 0.0151, 0.6558], ["O", 0.3751, 0.3754, 0.9815], ["Si", 0.4127, 0.3863, 0.8286], ["Sn", 0.6977, 0.1137, 0.635], ["O", 0.0464, 0.0492, 0.4565], ["Sn", 0.7394, 0.787, 0.738], ["O", 0.9687, 0.8489, 0.8331], ["O", 0.1344, 0.1568, 0.6248], ["O", 0.6067, 0.6386, 0.9801], ["O", 0.9609, 0.115, 0.7117], ["O", 0.7077, 0.4539, 0.5919], ["Sn", 0.1728, 0.0466, 0.4973], ["Si", 0.0787, 0.4352, 0.9361], ["O", 0.138, 0.3604, 0.9017], ["Sn", 0.9917, 0.1712, 0.6556], ["Sn", 0.7567, 0.5723, 0.8944], ["O", 0.7423, 0.7543, 0.7924], ["O", 0.1112, 0.979, 0.8777], ["O", 0.761, 0.7658, 0.4648], ["O", 0.6537, 0.3426, 0.7538], ["O", 0.4968, 0.248, 0.4909], ["Sn", 0.7952, 0.5949, 0.6007], ["O", 0.2026, 0.8397, 0.8255], ["O", 0.3076, 0.5106, 0.6684], ["Si", 0.6365, 0.3143, 0.8654], ["O", 0.1083, 0.5436, 0.6209], ["O", 0.5231, 0.1025, 0.7338], ["O", 0.1961, 0.6613, 0.4924], ["Sn", 0.2041, 0.4924, 0.5023], ["Sn", 0.5022, 0.2671, 0.7451], ["O", 0.8458, 0.9539, 0.7414], ["O", 0.0857, 0.1117, 0.9698], ["O", 0.7818, 0.3359, 0.4536], ["O", 0.9475, 0.9758, 0.6522], ["O", 0.5416, 0.7355, 0.4912], ["Sn", 0.5065, 0.0999, 0.5223], ["O", 0.0018, 0.5401, 0.9159], ["O", 0.3296, 0.7935, 0.5354], ["O", 0.1167, 0.9347, 0.6001], ["Sn", 0.9986, 0.9228, 0.71], ["O", 0.2187, 0.205, 0.4705], ["O", 0.6986, 0.9879, 0.5939], ["Sn", 0.8136, 0.7785, 0.8432], ["Sn", 0.401, 0.6504, 0.6353], ["O", 0.6047, 0.4471, 0.6799], ["O", 0.6583, 0.7081, 0.8726], ["Sn", 0.4014, 0.9183, 0.6339], ["O", 0.4694, 0.516, 0.8179], ["O", 0.3868, 0.3228, 0.7061], ["Sn", 0.3821, 0.64, 0.7918], ["O", 0.4579, 0.5229, 0.7338], ["O", 0.2937, 0.7801, 0.6584], ["Si", 0.0932, 0.853, 0.856], ["Si", 0.3715, 0.8698, 0.9441], ["O", 0.5218, 0.1983, 0.9558], ["O", 0.0429, 0.4224, 0.8341], ["O", 0.452, 0.5114, 0.6047], ["O", 0.371, 0.3573, 0.4336], ["O", 0.1562, 0.9722, 0.6937], ["O", 0.2191, 0.6024, 0.8041], ["O", 0.0999, 0.7982, 0.7399], ["O", 0.0062, 0.7613, 0.6398], ["O", 0.0386, 0.7233, 0.9607], ["Si", 0.4416, 0.3669, 0.4758], ["O", 0.3234, 0.037, 0.6021], ["Si", 0.0729, 0.5754, 0.5768], ["O", 0.36, 0.0087, 0.8381], ["O", 0.1383, 0.4372, 0.4526], ["O", 0.5214, 0.6648, 0.6761], ["O", 0.295, 0.0825, 0.0066], ["O", 0.4568, 0.9762, 0.9582], ["Si", 0.9938, 0.8872, 0.6168], ["O", 0.2105, 0.4683, 0.7306], ["O", 0.8752, 0.9024, 0.4174], ["O", 0.3473, 0.1325, 0.9124], ["Si", 0.0036, 0.6842, 0.9169], ["O", 0.4058, 0.8285, 0.9], ["O", 0.6104, 0.8873, 0.7212], ["O", 0.0507, 0.604, 0.6972], ["O", 0.3095, 0.6942, 0.7398], ["O", 0.7273, 0.7511, 0.6075], ["O", 0.8459, 0.3945, 0.7956], ["O", 0.3634, 0.4345, 0.5079], ["O", 0.2358, 0.9173, 0.9475], ["O", 0.8685, 0.8719, 0.9842], ["Si", 0.6795, 0.7361, 0.5023], ["O", 0.5498, 0.4567, 0.4612], ["O", 0.1775, 0.503, 0.9623], ["O", 0.3209, 0.9305, 0.7658], ["Si", 0.575, 0.5663, 0.7043], ["Sn", 0.2654, 0.8537, 0.7165], ["Si", 0.7564, 0.8655, 0.5802], ["Sn", 0.4149, 0.853, 0.4894], ["O", 0.0357, 0.3271, 0.6778], ["O", 0.9784, 0.5738, 0.777], ["Sn", 0.7548, 0.5032, 0.4676], ["O", 0.715, 0.5989, 0.514], ["O", 0.6452, 0.1403, 0.4291], ["O", 0.7115, 0.0389, 0.9567], ["O", 0.4653, 0.7863, 0.6046], ["O", 0.6808, 0.5845, 0.42], ["Sn", 0.5753, 0.4049, 0.6243], ["O", 0.0957, 0.7432, 0.887], ["Si", 0.5363, 0.9948, 0.7037], ["O", 0.3478, 0.0174, 0.5014], ["O", 0.7126, 0.8306, 0.5362], ["O", 0.8473, 0.1978, 0.6258], ["O", 0.9002, 0.8798, 0.5814], ["Si", 0.8259, 0.0958, 0.7289], ["Sn", 0.5506, 0.8611, 0.8694], ["O", 0.7713, 0.5014, 0.9471], ["O", 0.1543, 0.2138, 0.8439], ["Si", 0.9472, 0.6743, 0.6723], ["O", 0.8679, 0.7202, 0.9039], ["O", 0.1262, 0.8789, 0.5099], ["O", 0.7075, 0.9217, 0.8531], ["O", 0.8846, 0.7689, 0.7026], ["O", 0.1609, 0.1127, 0.5503], ["O", 0.995, 0.3447, 0.9611], ["Si", 0.9345, 0.4938, 0.8131], ["O", 0.4928, 0.3227, 0.8616], ["O", 0.401, 0.9478, 0.6933], ["Si", 0.1925, 0.7641, 0.5264], ["O", 0.2807, 0.4052, 0.8446], ["Si", 0.1833, 0.0615, 0.5936], ["O", 0.8592, 0.5801, 0.6544], ["Si", 0.3249, 0.8984, 0.8107], ["Sn", 0.7617, 0.0757, 0.8986], ["Sn", 0.1289, 0.6265, 0.7554], ["O", 0.4345, 0.7974, 0.8187], ["Si", 0.3444, 0.4574, 0.7121], ["O", 0.6777, 0.6242, 0.7294], ["Si", 0.75, 0.2955, 0.7854], ["O", 0.6825, 0.2528, 0.8245], ["O", 0.3918, 0.7614, 0.9737], ["O", 0.934, 0.5895, 0.5685], ["Si", 0.4752, 0.09, 0.9291], ["O", 0.4052, 0.302, 0.7903], ["O", 0.318, 0.8368, 0.4414], ["O", 0.9237, 0.5438, 0.463], ["O", 0.6848, 0.2387, 0.9009]]}, "structure_after_r2scan": {"lattice_angstrom": [[11.361, 0.0, 0.0], [0.0, 11.361, 0.0], [0.0, 0.0, 34.16]], "sites_fractional": [["Ge", 0.998, 0.9895, 0.4145], ["Ge", 0.2455, 0.2485, 0.4218], ["Ge", 0.0326, 0.5117, 0.4279], ["Ge", 0.2343, 0.7395, 0.411], ["Ge", 0.5423, 0.0261, 0.4183], ["Ge", 0.7374, 0.2523, 0.414], ["Ge", 0.5366, 0.5137, 0.413], ["Ge", 0.7819, 0.7707, 0.415], ["Ge", 0.1206, 0.3719, 0.3749], ["Ge", 0.3776, 0.124, 0.3783], ["Ge", 0.1303, 0.8796, 0.3708], ["Ge", 0.3819, 0.6234, 0.3769], ["Ge", 0.6232, 0.3724, 0.369], ["Ge", 0.8835, 0.1353, 0.3768], ["Ge", 0.6313, 0.8747, 0.3744], ["Ge", 0.8838, 0.6238, 0.3732], ["Ge", 0.0002, 0.2519, 0.332], ["Ge", 0.2575, 0.0045, 0.3327], ["Ge", 0.0021, 0.7522, 0.3321], ["Ge", 0.2527, 0.4982, 0.3349], ["Ge", 0.4944, 0.2449, 0.3324], ["Ge", 0.7559, 0.0057, 0.3345], ["Ge", 0.5013, 0.7513, 0.3338], ["Ge", 0.7542, 0.5021, 0.3321], ["Ge", 0.125, 0.125, 0.291], ["Ge", 0.375, 0.375, 0.291], ["Ge", 0.125, 0.625, 0.291], ["Ge", 0.375, 0.875, 0.291], ["Ge", 0.625, 0.125, 0.291], ["Ge", 0.875, 0.375, 0.291], ["Ge", 0.625, 0.625, 0.291], ["Ge", 0.875, 0.875, 0.291], ["Ge", 0.0, 0.0, 0.2494], ["Ge", 0.25, 0.25, 0.2494], ["Ge", 0.0, 0.5, 0.2494], ["Ge", 0.25, 0.75, 0.2494], ["Ge", 0.5, 0.0, 0.2494], ["Ge", 0.75, 0.25, 0.2494], ["Ge", 0.5, 0.5, 0.2494], ["Ge", 0.75, 0.75, 0.2494], ["Ge", 0.125, 0.375, 0.2079], ["Ge", 0.375, 0.125, 0.2079], ["Ge", 0.125, 0.875, 0.2079], ["Ge", 0.375, 0.625, 0.2079], ["Ge", 0.625, 0.375, 0.2079], ["Ge", 0.875, 0.125, 0.2079], ["Ge", 0.625, 0.875, 0.2079], ["Ge", 0.875, 0.625, 0.2079], ["Ge", 0.0, 0.25, 0.1663], ["Ge", 0.25, 0.0, 0.1663], ["Ge", 0.0, 0.75, 0.1663], ["Ge", 0.25, 0.5, 0.1663], ["Ge", 0.5, 0.25, 0.1663], ["Ge", 0.75, 0.0, 0.1663], ["Ge", 0.5, 0.75, 0.1663], ["Ge", 0.75, 0.5, 0.1663], ["Ge", 0.125, 0.125, 0.1247], ["Ge", 0.375, 0.375, 0.1247], ["Ge", 0.125, 0.625, 0.1247], ["Ge", 0.375, 0.875, 0.1247], ["Ge", 0.625, 0.125, 0.1247], ["Ge", 0.875, 0.375, 0.1247], ["Ge", 0.625, 0.625, 0.1247], ["Ge", 0.875, 0.875, 0.1247], ["Ge", 0.9963, 0.0057, 0.0833], ["Ge", 0.2538, 0.2458, 0.0868], ["Ge", 1.0, 0.4962, 0.0816], ["Ge", 0.2491, 0.7499, 0.0826], ["Ge", 0.5027, 0.9958, 0.0829], ["Ge", 0.7498, 0.2535, 0.0811], ["Ge", 0.5033, 0.4938, 0.0834], ["Ge", 0.7479, 0.7497, 0.0827], ["Ge", 0.1292, 0.3585, 0.0448], ["Ge", 0.3859, 0.1357, 0.0451], ["Ge", 0.1175, 0.8767, 0.043], ["Ge", 0.3676, 0.6107, 0.0445], ["Ge", 0.6306, 0.3809, 0.037], ["Ge", 0.872, 0.1275, 0.0393], ["Ge", 0.624, 0.8748, 0.0397], ["Ge", 0.8686, 0.6209, 0.0405], ["Ge", 0.0226, 0.23, 0.9992], ["Ge", 0.1857, 0.0005, 0.9895], ["Ge", 0.9719, 0.7716, 0.005], ["Ge", 0.2669, 0.4621, 0.0035], ["Ge", 0.4841, 0.2702, 0.0008], ["Ge", 0.7677, 0.983, 0.9989], ["Ge", 0.5062, 0.7222, 0.0073], ["Ge", 0.7232, 0.5334, 0.995], ["O", 0.6648, 0.4549, 0.8682], ["Si", 0.1414, 0.3486, 0.8559], ["O", 0.7129, 0.1072, 0.6956], ["O", 0.5273, 0.9747, 0.4672], ["O", 0.7905, 0.1777, 0.7674], ["O", 0.1131, 0.4509, 0.5534], ["Sn", 0.2393, 0.0883, 0.8729], ["Sn", 0.1145, 0.4638, 0.6734], ["O", 0.1483, 0.6812, 0.5684], ["O", 0.8607, 0.5808, 0.8457], ["O", 0.1123, 0.6439, 0.4187], ["O", 0.5667, 0.2422, 0.6234], ["O", 0.5591, 0.0328, 0.8957], ["O", 0.5412, 0.0191, 0.6571], ["O", 0.3792, 0.3734, 0.9833], ["Si", 0.3981, 0.3906, 0.8308], ["Sn", 0.6818, 0.1158, 0.6359], ["O", 0.0297, 0.0206, 0.4629], ["Sn", 0.7269, 0.7927, 0.7392], ["O", 0.9587, 0.858, 0.8382], ["O", 0.1125, 0.1591, 0.6218], ["O", 0.6135, 0.6383, 0.9817], ["O", 0.944, 0.1156, 0.7118], ["O", 0.6969, 0.4551, 0.5914], ["Sn", 0.1704, 0.0268, 0.4975], ["Si", 0.0752, 0.4302, 0.9378], ["O", 0.1249, 0.3489, 0.903], ["Sn", 0.9771, 0.172, 0.6558], ["Sn", 0.7529, 0.5726, 0.8959], ["O", 0.7715, 0.7408, 0.7898], ["O", 0.1112, 0.978, 0.8819], ["O", 0.7699, 0.7717, 0.4659], ["O", 0.6379, 0.3452, 0.7548], ["O", 0.4857, 0.2328, 0.4821], ["Sn", 0.7896, 0.5946, 0.5974], ["O", 0.1915, 0.8433, 0.8268], ["O", 0.2929, 0.5152, 0.6686], ["Si", 0.6226, 0.3201, 0.8669], ["O", 0.0845, 0.5339, 0.6232], ["O", 0.5053, 0.1069, 0.7353], ["O", 0.1857, 0.6394, 0.4942], ["Sn", 0.1951, 0.4714, 0.5047], ["Sn", 0.4853, 0.2712, 0.7471], ["O", 0.8316, 0.9557, 0.7419], ["O", 0.0847, 0.1089, 0.9721], ["O", 0.7701, 0.3333, 0.4574], ["O", 0.934, 0.9761, 0.6522], ["O", 0.5464, 0.7368, 0.4866], ["Sn", 0.5039, 0.0977, 0.5191], ["O", 0.0019, 0.5373, 0.9175], ["O", 0.3386, 0.7609, 0.5333], ["O", 0.106, 0.9334, 0.6011], ["Sn", 0.9823, 0.9235, 0.7096], ["O", 0.2208, 0.1729, 0.465], ["O", 0.6882, 0.986, 0.5964], ["Sn", 0.8052, 0.7806, 0.8437], ["Sn", 0.3848, 0.6573, 0.6349], ["O", 0.5905, 0.4576, 0.6803], ["O", 0.6564, 0.7137, 0.8747], ["Sn", 0.3841, 0.9248, 0.6355], ["O", 0.4534, 0.5198, 0.8191], ["O", 0.3745, 0.3283, 0.7072], ["Sn", 0.3649, 0.6416, 0.7924], ["O", 0.4423, 0.5301, 0.7342], ["O", 0.2764, 0.7852, 0.659], ["Si", 0.0862, 0.8552, 0.859], ["Si", 0.372, 0.8637, 0.9444], ["O", 0.5217, 0.1913, 0.9587], ["O", 0.0304, 0.4133, 0.8354], ["O", 0.4412, 0.5181, 0.6054], ["O", 0.354, 0.3595, 0.4331], ["O", 0.1399, 0.9756, 0.6947], ["O", 0.2024, 0.6043, 0.8047], ["O", 0.0816, 0.8016, 0.7407], ["O", 0.9963, 0.7616, 0.6403], ["O", 0.0387, 0.7204, 0.962], ["Si", 0.4308, 0.3584, 0.4739], ["O", 0.3077, 0.0437, 0.6037], ["Si", 0.0685, 0.5649, 0.578], ["O", 0.3556, 0.0082, 0.8386], ["O", 0.118, 0.4124, 0.4579], ["O", 0.5019, 0.674, 0.6767], ["O", 0.3012, 0.0911, 0.0041], ["O", 0.4604, 0.9672, 0.959], ["Si", 0.9823, 0.8871, 0.6172], ["O", 0.1972, 0.4711, 0.7311], ["O", 0.8835, 0.8865, 0.4105], ["O", 0.346, 0.1259, 0.915], ["Si", 0.001, 0.6812, 0.9184], ["O", 0.4004, 0.8305, 0.8988], ["O", 0.5952, 0.8934, 0.7245], ["O", 0.0327, 0.6042, 0.698], ["O", 0.2903, 0.6977, 0.7406], ["O", 0.7148, 0.7473, 0.6052], ["O", 0.8324, 0.3918, 0.7973], ["O", 0.3526, 0.4076, 0.5099], ["O", 0.2378, 0.9115, 0.9503], ["O", 0.8731, 0.8749, 0.985], ["Si", 0.6807, 0.7396, 0.5014], ["O", 0.5349, 0.4552, 0.4626], ["O", 0.1805, 0.4943, 0.9619], ["O", 0.3033, 0.9355, 0.7665], ["Si", 0.5575, 0.5759, 0.7046], ["Sn", 0.2493, 0.8575, 0.7174], ["Si", 0.745, 0.8659, 0.5802], ["Sn", 0.4129, 0.8455, 0.4898], ["O", 0.0284, 0.3222, 0.6799], ["O", 0.9686, 0.5638, 0.7774], ["Sn", 0.7524, 0.5026, 0.469], ["O", 0.7167, 0.6037, 0.5151], ["O", 0.6539, 0.1287, 0.4288], ["O", 0.7199, 0.0447, 0.9563], ["O", 0.45, 0.7953, 0.6056], ["O", 0.6738, 0.5869, 0.4239], ["Sn", 0.5647, 0.4123, 0.625], ["O", 0.0912, 0.7414, 0.8879], ["Si", 0.5217, 0.9995, 0.7053], ["O", 0.3449, 0.0017, 0.5088], ["O", 0.702, 0.8367, 0.5356], ["O", 0.8307, 0.2011, 0.6278], ["O", 0.8888, 0.879, 0.5819], ["Si", 0.8099, 0.0975, 0.7296], ["Sn", 0.5438, 0.865, 0.8687], ["O", 0.7703, 0.4974, 0.9477], ["O", 0.155, 0.2098, 0.8444], ["Si", 0.932, 0.675, 0.6718], ["O", 0.865, 0.7166, 0.9059], ["O", 0.1338, 0.8609, 0.5146], ["O", 0.6894, 0.9196, 0.8439], ["O", 0.8676, 0.7714, 0.7011], ["O", 0.1469, 0.1047, 0.5484], ["O", 0.9922, 0.3446, 0.9647], ["Si", 0.9242, 0.4886, 0.8144], ["O", 0.4784, 0.3276, 0.8639], ["O", 0.3869, 0.9502, 0.695], ["Si", 0.1982, 0.742, 0.5278], ["O", 0.2665, 0.4102, 0.847], ["Si", 0.1681, 0.0615, 0.5927], ["O", 0.8447, 0.5822, 0.6526], ["Si", 0.3136, 0.9002, 0.8111], ["Sn", 0.7556, 0.0849, 0.8981], ["Sn", 0.1124, 0.63, 0.756], ["O", 0.4219, 0.7976, 0.8173], ["Si", 0.331, 0.4627, 0.7121], ["O", 0.6574, 0.6346, 0.7306], ["Si", 0.7336, 0.2968, 0.7865], ["O", 0.6643, 0.2577, 0.8255], ["O", 0.399, 0.7502, 0.9708], ["O", 0.9324, 0.592, 0.5669], ["Si", 0.4749, 0.0851, 0.9316], ["O", 0.39, 0.3054, 0.7926], ["O", 0.3031, 0.8342, 0.4451], ["O", 0.9184, 0.545, 0.4613], ["O", 0.6746, 0.2444, 0.9018]]}, "definitions": "The barrier for holes is the channel's valence edge less the insulator's, and that for electrons is the insulator's conduction edge less the channel's. By our own rule, the glass's valence edge passes over one filled level for every 20 anions, which in oxides usually puts it 0.2 to 0.7 eV under the highest, and with nitrogen can put it further. Its conduction edge passes over up to as many empty levels that are spread over fewer than ten atoms.", "notes_on_the_results": {"why_null": "Most of this design's stacks have no gap, so charge can cross their interfaces and pin the line-up. The mean barriers are left null, as are those of each stack with no gap."}, "run_times": ["r²SCAN and HSE06 on the channel's crystal in our DFT code (8 atoms): 44 s on 16 vCPUs (Intel Xeon).", "melt, quench and vibrations of the glass with PET-MAD, 6 runs (114 atoms): 2,376 to 2,597 s each on 4 vCPUs (AMD EPYC).", "r²SCAN relaxation of the glass in our DFT code, 6 runs (114 atoms): 171 to 1,532 s each on 16 vCPUs (AMD EPYC, Intel Xeon).", "levels of the glass in our DFT code, once with HSE06 and twice with dielectric-dependent PBE0, 6 runs (114 atoms): 334 to 746 s each on 16 vCPUs (AMD EPYC, Intel Xeon).", "melt and quench of the insulator on the channel with PET-MAD, 10 runs (242 atoms): 698 to 1,727 s each on 16 vCPUs (AMD EPYC, Intel Xeon).", "r²SCAN relaxation of the stack in our DFT code, 10 runs (242 atoms): 333 to 1,221 s each on 16 vCPUs (AMD EPYC, Intel Xeon)."]}